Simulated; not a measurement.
{"formula": "Cs2NpO2Br4", "space_group": "C2/m", "property": "band gap", "method": {"name": "HSE06, without phonons or spin–orbit coupling", "program": "dft", "known_error": "We have no test on such magnets, and in our tests on four magnetic dioxides of actinides HSE06 missed the measured gap by 0.3 eV on average."}, "notes": ["Whether the gap is direct is judged in the zone of the magnetic cell, which is twice as large as the crystal's primitive cell and folds its bands.", "Spin–orbit coupling, which is left out, splits a partly filled f shell, and may change this gap markedly.", "The remaining notes are on the crystal's structure and ground state.", "A partly filled 5f shell has several states in r²SCAN, and a calculation can end in one that is up to 0.1 eV per atom above the lowest, with another gap and another ranking of the magnetic orders.", "The ground state's moments on neptunium are the spins alone, without the orbital moments that spin–orbit coupling brings. The real moments on neptunium, and their order, may be quite different, or they may vanish.", "r²SCAN puts the filled 5f levels of neptunium too high and the empty ones too low, so the real gap may be much wider than r²SCAN's, as it was by 1.5 to 2 eV in our tests of three dioxides.", "r²SCAN+rVV10 can choose the wrong magnetic order, or give one to a crystal that really has none."], "caution": "The crystal's structure or ground state is in some doubt; see the notes after the results.", "structure": {"cell": {"a": 12.203, "b": 7.897, "c": 6.071, "beta": 103.18}, "sites": [["Cs", "4i", 0.3298, 0, 0.6698], ["Np", "2a", 0, 0, 0], ["O", "4i", 0.1172, 0, 0.2312], ["Br", "8j", 0.1014, 0.2559, 0.7955]], "relaxed_in": "r²SCAN+rVV10", "starting_structure": "a calculated one, made by putting other elements into a structure from the Materials Project or the Crystallography Open Database and relaxing it with the learned potential PET-OMat"}, "values": {"band_gap_eV": 2.62, "gap_type": "indirect, but nearly direct", "least_direct_gap_eV": 2.64, "band_gap_with_spin_orbit_eV": null, "sizes_of_the_largest_moments_within_atomic_spheres_μB": {"Np": 0.83}}, "ground_state": {"method": "r²SCAN+rVV10", "program": "dft", "energy_above_hull_meV_per_atom": 7, "band_gap_eV": 1.34, "band_gap_with_spin_orbit_eV": 0.99, "magnetic_order": "antiferromagnetic", "kind_of_order_is_decided_in_this_method": false}, "notes_on_the_results": {"notes": ["HSE06 with spin–orbit coupling isn't set up here for magnets. The change that the coupling makes in r²SCAN+rVV10 would leave a gap of 2.27 eV, but what it does to this partly filled shell there needn't hold in HSE06.", "The remaining notes are on the crystal's structure and ground state.", "The crystal lies 7 meV per atom above another structure of this formula, one built by analogy with a form of Cs₂UO₂Br₄, in space group P2_1/c.", "The magnetic order is undecided, since the lowest states are too close to rank with confidence.", "The gap depends on the order: in r²SCAN+rVV10 and on the same k-points, another state, with a net moment of 1.0 μB per formula unit, has a gap that is 0.09 eV narrower."]}, "run_times": {"this_property": ["HSE06 single point with band energies, 2 runs (18 atoms, 18 k-points, bands at 6 k-points, spin-polarised): 4.3 to 8.5 min each on 32 vCPUs.", "PBEsol+U single point, 2 runs (18 atoms, 6 k-points, spin-polarised): 17 to 20 s each on 4 vCPUs (Intel Xeon).", "PBEsol+U search for the lowest filling of the orbitals (18 atoms, 6 k-points, spin-polarised, light settings): 53 s on 4 vCPUs (Intel Xeon).", "Together these used 6.9 vCPU-hours."]}}